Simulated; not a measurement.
{"formula": "Fr2YCuCl6", "space_group": "Fm-3m", "property": "Bader charges", "method": {"name": "r²SCAN+rVV10, with Bader's analysis of the density", "program": "our DFT code", "known_error": "In our tests on over 100 crystals, our DFT code's and VASP's mean charges of an element differed by 0.01 e in the median, and by about 0.3 e at most, in perchlorates, where our DFT code's match a calculation with all the electrons."}, "notes": ["A Bader charge is not an oxidation state: in a salt it's usually smaller, and in an alloy it also counts how the atoms share the space.", "Our own script averages the atoms' charges, and gives any maximum of the density on a bond between two like atoms of a non-metal or metalloid to those atoms.", "The values leave out spin–orbit coupling.", "The remaining notes are on the crystal's structure and ground state.", "Nearly all the compounds of Fr from which the hull is built are copies of like elements' compounds, so a missing competing phase is likelier than usual.", "r²SCAN binds monovalent Cu in halides too weakly against divalent Cu and the metal, by 0.3 to 0.5 eV for each Cu atom in our tests against measurement. So it makes the real CuCl, CuBr and CuI unstable, and halides with less Cu too stable.", "r²SCAN+rVV10 puts Cu's and Ag's filled d levels too high, so such a compound's gap is typically 1 to 2 eV too narrow, and can close."], "structure": {"cell": {"a": 10.385}, "sites": [["Fr", "8c", 0.25, 0.25, 0.25], ["Y", "4a", 0, 0, 0], ["Cu", "4b", 0.5, 0.5, 0.5], ["Cl", "24e", 0.254, 0, 0]], "relaxed_in": "r²SCAN+rVV10", "starting_structure": "a guess, made by putting other elements into another crystal's structure, with its cell estimated from like compounds, by learned potentials and a fit to DFT's volumes"}, "values": {"mean_charges_e": {"Fr": 0.88, "Y": 2.15, "Cu": 0.73, "Cl": -0.77}, "mean_basin_volumes_Å3": {"Fr": 38.7, "Y": 13.8, "Cu": 12.6, "Cl": 29.3}}, "ground_state": {"method": "r²SCAN+rVV10", "program": "our DFT code", "energy_above_hull_meV_per_atom": 19, "magnetic_order": "none"}, "run_times": {"this_property": ["Our DFT code, r²SCAN+rVV10 single point with Bader charges (10 atoms, 5×5×5 k-mesh): 32 s on 4 vCPUs (Intel Xeon)."]}}